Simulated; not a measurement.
{"formula": "Hf2Zr2C3", "space_group": "C2/m", "property": "surface energy and work function", "of": {"face": "(0 0 1)", "termination": "Hf, with C at 0.60 Å beneath it as cut"}, "method": {"name": "r²SCAN on a slab", "program": "dft", "known_error": "In our r²SCAN tests, work functions were 0.2 eV too low on average and up to 0.7 (37 faces of 16 crystals), and five elements' mean surface energies within 21% of measurement; compounds' are untested."}, "notes": ["The surface stress is rough: in our test on one face of a metal, it went from 0.8 to 1.9 N/m with the mesh and the thickness.", "The slab is bare and stoichiometric. A learned potential (PET-OMat) chose its cut and starting positions, from which r²SCAN relaxed it. A reconstruction may have been missed, and no other thickness was tried.", "The values leave out spin–orbit coupling."], "structure": {"cell": {"a": 10.983, "b": 3.335, "c": 5.704, "beta": 100.93}, "sites": [["Hf", "4i", 0.1347, 0, 0.3637], ["Zr", "4i", 0.3759, 0, 0.118], ["C", "2a", 0, 0, 0], ["C", "4i", 0.2521, 0, 0.7438]], "relaxed_in": "r²SCAN", "starting_structure": "a calculated one from the Alexandria database", "slab": {"atoms": 21, "thickness_A": 16.8, "surface_cell": {"a": 3.33, "b": 5.74, "gamma": 73.1}}}, "values": {"surface_energy_J_per_m2": 2.23, "work_function_eV": 3.4, "tensile_surface_stress_averaged_over_directions_N_per_m": 1.4, "outer_atoms_move_out_from_slab_middle_A": {"Hf": -0.12}}, "ground_state": {"method": "r²SCAN", "program": "dft", "energy_above_hull_meV_per_atom": 18, "magnetic_order": "none"}, "notes_on_the_results": {"notes": ["The cut breaks 21.8 Hf–Zr (3.42 Å), 16.4 Hf–Hf (3.18 to 3.59 Å) and 10.9 Hf–C (2.30 Å) bonds per nm², for the two new faces together."]}, "run_times": {"this_property": ["The learned potential PET-OMat, first guess at the structure, which DFT may not use (7 atoms): 6 s on 4 vCPUs (AMD EPYC).", "The learned potential PET-OMat, screening and relaxations of candidate slabs, 3 runs (at most 112 atoms): from 47 s (1 face) to 2.6 min (15 faces) on 16 vCPUs (AMD EPYC), summing to 4.2 min.", "r²SCAN relaxation in a fixed cell, 4 runs (cell with vacuum): from 51 s (21 atoms, 121 k-points, 6 steps) to 2.0 min (42 atoms, 42 k-points, 6 steps) on 16 vCPUs (Intel Xeon), summing to 4.8 min.", "r²SCAN single point, 8 runs: from 29 s (7 atoms, 2,210 k-points) to 3.2 min (42 atoms, 90 k-points, cell with vacuum) on 16 vCPUs, summing to 9.5 min.", "Together these used 5.0 vCPU-hours.", "These runs were for 4 cuts of its faces together."]}}